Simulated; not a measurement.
{"formula": "Ca2SnGe", "space_group": "P2_1/m", "property": "optical response and colour of a metal", "method": {"name": "r²SCAN", "program": "dft", "known_error": "In our tests on 21 metals, its reflectance near 633 nm missed the measured one by 4 percentage points in the median, but by 19 to 28 in copper, TiN and AuAl₂, and in an earlier test by 38 in VN."}, "notes": ["The spectrum is that of independent particles, without local fields or spin–orbit coupling. The free electrons' damping isn't calculated, but taken as 0.1 eV. The transitions between bands are smeared by 0.1 eV, and their lifetimes, which would smooth peaks and dips, are left out.", "A reflectance is a flat surface's at normal incidence, and the colour is that of its mirror reflection in daylight. They and ε are means over polarisations. The film is free-standing and has that mean ε, and the sunlight is AM1.5G. The sphere is far smaller than the wavelength, and a value for a range is a mean over photon energy.", "The lowest plasmon is taken as the first energy at which ε₁ rises through zero with an ε₂ under 2, or under 5 if that zero is sharp. The strongest peak of energy loss can lie far higher. Over 8 eV ε₁ often grazes zero, so the plasmon can be many eV wide, and another zero could have counted. Its energy hasn't been tested against measurement."], "values": {"unscreened_plasma_energy_of_free_electrons_eV": 2.93, "least_unscreened_plasma_energy_over_polarisations_eV": 2.24, "polarisation_of_plasmon_and_onset": "in the direction in which the crystal conducts best", "lowest_plasmon_eV": 12.62, "interband_onset_eV": null, "reflectance_percent": {"450 nm": 44, "550 nm": 47, "633 nm": 41, "650 nm": 39}, "permittivity_at_633_nm": {"ε1": 17, "ε2": 10}, "interband_ε2": {"0.5 eV": 3.6, "0.75 eV": 5.0, "1 eV": 6.2, "1.25 eV": 3.7, "1.5 eV": 6.5, "2 eV": 11, "3 eV": 16, "5 eV": 5.9}, "colour_CIELAB": {"L*": 73, "a*": -4, "b*": 1, "C*": 4}, "sunlight_absorbed_by_an_opaque_piece_percent": 60, "daylight_through_a_10_nm_film_percent": 24, "width_of_hyperbolic_range_eV": 0.05, "absorption_of_a_small_sphere_in_water_um2_per_um3": {"400 to 700 nm": 9.8, "700 to 1350 nm": 4.6}, "mean_interband_ε2_from_800_to_2500_nm": 4.9}, "structure": {"cell": {"a": 6.09, "b": 4.169, "c": 8.99, "beta": 105.56}, "sites": [["Ca", "2e", 0.1911, 0.25, 0.4238], ["Ca", "2e", 0.7157, 0.25, 0.939], ["Sn", "2e", 0.6303, 0.25, 0.2899], ["Ge", "2e", 0.1293, 0.25, 0.7927]], "relaxed_in": "r²SCAN", "starting_structure": "a calculated one from the Alexandria database"}, "ground_state": {"method": "r²SCAN", "program": "dft", "energy_above_hull_meV_per_atom": 17, "magnetic_order": "none"}, "notes_on_the_results": {"notes": ["The free electrons' plasma energy is 2.93 eV (3.3 along b, 3.2 at 38° from c and 2.2 at 22° from a). The plasmon is given for light polarised in the direction in which the crystal conducts best. That polarisation's ε₁ first rises through zero at 0.80 eV, but with an ε₂ of 4.1 that is too damped to count as a plasmon. With such a loss a zero counts only if its width is under a fifth of its energy, and this one's width is 0.18 eV, which depends on the assumed damping. The lowest zero that is sharp, or has little loss, is the plasmon at 12.62 eV.", "Up to 8 eV, the mean ε₂ of the transitions between bands has local peaks of 6.1 at 1.0 eV and 20 at 2.3 eV. For light polarised in the direction in which the crystal conducts best, the ε₂ of the transitions between bands is already over 1 at 0.3 eV, the lowest energy that is looked at, so no onset is given. A clear window, in which it stays under 1 just above the plasmon, is looked for only where the plasmon lies under 5 eV.", "At 633 nm, by axis, ε is 13 + 6.1i at 35° from c, 14 + 11i at 19° from a and 22 + 14i along b. Depending on the polarisation, the reflectance runs from 35 to 47%, a contrast of 12 points.", "Between 0.5 and 5 eV, a small sphere of it in water absorbs with its most prominent peak at 0.75 eV, where its cross-section for each volume is 9.9 μm² per μm³ and ε is −2.4 + 4.5i for the polarisation that absorbs most. By 5 eV that cross-section has risen further, to 87. The sphere's plasmon needs ε₁ near −3.5 and a small ε₂.", "From 0.66 eV to 0.71 eV the crystal is hyperbolic: ε₁ is negative for one polarisation and positive for another, and in both larger in size than ε₂. The loss matters least at 0.69 eV, where ε is −6.1 + 5.2i along b and 9.5 + 8.8i at 22° from a. Its lower end is set by the positive ε₁, and just beyond it ε is 8.4 + 8.6i at 22° from a. Its upper end is set by the negative ε₁, and just beyond it ε is −6.8 + 7.2i at 38° from c."]}, "run_times": {"this_property": ["r²SCAN single point with independent-particle optics (8 atoms, 280 k-points, 140-point k-mesh for the optics, 131 bands, k·p interpolation between the k-points): 1.9 min on 4 vCPUs (AMD EPYC)."]}}